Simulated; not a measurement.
{"formula": "ErAgW2O8", "space_group": "C2/m", "property": "electronic permittivity and Born charges", "method": {"name": "HSE06 perturbation theory, with the ions held, on the structure from r²SCAN", "program": "our DFT code", "known_error": "In our tests of HSE06 on 19 crystals without moments, the electronic permittivity was typically 2% from the measured one, and at worst 35% too low, but no tested crystal had 4f in the core."}, "notes": ["The indices and the reflectance, at normal incidence, hold well below the gap and above the vibrations, and the polarisability is by Clausius and Mossotti's relation. A single permittivity is a mean over directions, and the single index and the reflectance follow from the mean electronic permittivity. The principal indices are listed lowest first, and the birefringence is their spread.", "Tensors have x along a and y in the plane of a and b, and a Born tensor is that of the atom at its site's listed position, with a row for each direction of the field. An element's sites are numbered in the structure's order.", "The structure's stability wasn't tested in HSE06.", "The values leave out spin–orbit coupling.", "The remaining notes are on the crystal's structure and ground state.", "Er is calculated as trivalent, with its 4f electrons held in the core, so their moment and levels are left out. Its PAW file is pslibrary's, regenerated with an added f projector that was set by agreement with VASP.", "r²SCAN puts Cu's and Ag's filled d levels too high, so such a compound's gap is typically 0.8 to 1.5 eV too narrow, and can close.", "With spin–orbit coupling a gap in r²SCAN is usually too narrow, so it needn't be nearer the real one than the gap without.", "The ground state's values with spin–orbit coupling are our DFT code's without it, plus the changes that VASP finds in r²SCAN, since our DFT code can't add it with our PAW files that hold 4f electrons in the core."], "caution": "Some of these results are doubtful; see the notes after them.", "structure": {"cell": {"a": 9.808, "b": 10.652, "c": 7.18, "beta": 126.99}, "sites": [["Ag", "4i", 0.1818, 0, 0.5169], ["Er", "4g", 0, 0.193, 0], ["W", "4h", 0, 0.3325, 0.5], ["W", "4i", 0.2938, 0, 0.0305], ["O", "4i", 0.0591, 0, 0.8686], ["O", "4i", 0.4774, 0, 0.6617], ["O", "8j", 0.0477, 0.2324, 0.3495], ["O", "8j", 0.1697, 0.3691, 0.088], ["O", "8j", 0.2266, 0.3747, 0.7537]], "relaxed_in": "r²SCAN", "starting_structure": "a measured one from the Crystallography Open Database"}, "values": {"electronic_permittivity": 4.22, "refractive_index": 2.05, "principal_refractive_indices": [2.019, 2.024, 2.117], "birefringence": 0.098, "reflectance_below_the_gap": 0.119, "electronic_polarisability_Å3_per_formula_unit": 18.5, "electronic_permittivity_tensor": [[4.11, 0, 0.07], [0, 4.08, 0], [0.07, 0, 4.47]], "born_charges_e": [{"site": "Ag", "mean": 1.45, "tensor": [[1.52, 0, 0.19], [0, 1.27, 0], [0.15, 0, 1.57]]}, {"site": "Er", "mean": 4.78, "tensor": [[5.19, 0, -0.24], [0, 4.76, 0], [0.2, 0, 4.4]]}, {"site": "W1", "mean": 5.64, "tensor": [[4.9, 0, 0.13], [0, 5.18, 0], [-0.03, 0, 6.83]]}, {"site": "W2", "mean": 5.51, "tensor": [[4.98, 0, 0.19], [0, 5.55, 0], [0.1, 0, 5.99]]}, {"site": "O1", "mean": -2.31, "tensor": [[-3.15, 0, -0.76], [0, -1.73, 0], [-1.42, 0, -2.05]]}, {"site": "O2", "mean": -2.27, "tensor": [[-1.64, 0, -0.41], [0, -2.1, 0], [-0.2, 0, -3.07]]}, {"site": "O3", "mean": -2.02, "tensor": [[-1.96, 0.95, 1.05], [1.11, -1.91, -0.8], [1.12, -0.88, -2.19]]}, {"site": "O4", "mean": -1.92, "tensor": [[-1.61, -1.19, 0.32], [-1.0, -2.69, 0.45], [0.53, 0.7, -1.45]]}, {"site": "O5", "mean": -2.46, "tensor": [[-2.33, 0.22, -0.91], [0.4, -1.86, -0.67], [-1.04, -0.64, -3.19]]}]}, "ground_state": {"method": "r²SCAN", "program": "our DFT code", "energy_above_hull_meV_per_atom": 0, "magnetic_order_without_4f_moments": "none"}, "notes_on_the_results": {"notes": ["The field's k-mesh was a little too coarse. So HSE06's response is corrected by two thirds of the change that r²SCAN shows from that mesh to a converged one, since HSE06's electronic permittivity changed by about that share in our tests. Uncorrected, the mean electronic permittivity is 4.15.", "The remaining notes are on the crystal's structure and ground state.", "The ground state's band edges weren't searched for again with spin–orbit coupling, so its gap with that may be too wide."]}, "run_times": {"this_property": ["Our DFT code, HSE06 single point (24 atoms, 2×2×2 k-mesh): 55 s on 16 vCPUs (AMD EPYC).", "Our DFT code, HSE06 DFPT permittivity and Born charges with their ground state (24 atoms, 2×2×2 k-mesh): 9.0 min on 16 vCPUs (AMD EPYC).", "Our DFT code, r²SCAN DFPT permittivity and Born charges with their ground state, 2 runs (24 atoms): 94 s (2×2×2 k-mesh) and 5.2 min (36 k-points, 4×4×4 k-mesh for the field's response in a reduced basis) on 16 vCPUs (AMD EPYC).", "Together these used 4.4 vCPU-hours."]}}